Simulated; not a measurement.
{"formula": "Fr3Lu(PO4)2", "space_group": "P-3m1", "property": "point defect", "of": {"defect": "Ba on Fr's site", "site": ["Fr", "2d", "1/3", "2/3", 0.2264]}, "method": {"name": "r²SCAN supercell at one k-point, searched from several starting structures in PBEsol, corrected for its size, and set against HSE06's band edges", "program": "VASP 6.6.1, with our DFT code for the band edges and the permittivity, and pydefect 0.10.1 for the correction", "known_error": "Twenty donors' levels were 0.15 eV from measured ones on average, but the seven deeper than 0.1 eV were 0.4 off and the worst 1.4; formation energies were 0.5 eV off for Schottky and Frenkel pairs, nearly all in halides, and a like calculation of neutral oxygen vacancies was 0.8 eV off."}, "notes": ["Charges from +1 to −1 were calculated, in a supercell of 56 atoms whose images lie 10.5 Å apart. There, at one mean-value k-point, away from Γ, VASP relaxed twelve defect structures with PBEsol, and then, with r²SCAN, the best at each charge that the defect held. A relaxation stops, often at its first step in the second functional, once it is predicted to gain under 4 meV more in the first or 8 meV in the second, and that gain is counted. One that runs out of steps may have up to 50 meV left. The size correction (after Kumagai and Oba) uses a static permittivity of 9.5 to 11.4 by axis. Of two sites it is on the one that is lowest at a charge of +1, by 1.34 eV in PBEsol. Its other charges were started only there, and on another site its levels may differ.", "The remaining notes are on the crystal's structure and ground state.", "Nearly all the compounds of Fr from which the hull is built are copies of like elements' compounds, so a missing competing phase is likelier than usual.", "The gap in r²SCAN is typically 20 to 30% too narrow, by our tests."], "caution": "Some of these results are doubtful; see the notes after them.", "structure": {"cell": {"a": 5.768, "c": 8.76}, "sites": [["Fr", "1a", 0, 0, 0], ["Fr", "2d", "1/3", "2/3", 0.2264], ["Lu", "1b", 0, 0, 0.5], ["P", "2d", "1/3", "2/3", 0.6967], ["O", "2d", "1/3", "2/3", 0.8714], ["O", "6i", 0.1865, 0.8135, 0.6382]], "relaxed_in": "r²SCAN", "starting_structure": "a guess, made by putting other elements into a known structure and scaling its cell"}, "values": {"host_band_gap_eV": 6.08, "stable_charges": [1, 0], "further_charges_may_be_stable": true, "transition_levels": [{"charges": "+1/0", "above_valence_band_eV": null, "below_conduction_band_eV": null}], "formation_energy_with_fermi_level_at_valence_band_top_eV": {"+1": -3.12, "0": null, "-1": 8.72}, "formation_energy_with_fermi_level_in_mid_gap_eV": -0.08, "growth_for_these_energies": {"favours_the_defect": "most", "chemical_potentials_from_elements_at_0_K_eV": {"Ba": -2.94, "Fr": -0.7}, "in_equilibrium_with": ["solid Fr₃PO₄ (structure by analogy)", "solid Lu₂O₃ from the Materials Project", "solid Fr₂P₃ (structure by analogy)", "solid Ba₃(PO₄)₂ from the Materials Project"]}, "unpaired_electrons": {"+1": 0, "0": 1}}, "ground_state": {"method": "r²SCAN", "program": "our DFT code", "energy_above_hull_meV_per_atom": 0, "magnetic_order": "none"}, "notes_on_the_results": {"notes": ["Aligned by the mean electrostatic potential, HSE06's valence-band top lies 0.81 eV below r²SCAN's, and its conduction-band bottom 0.09 eV above r²SCAN's, whose gap is 5.17 eV with the supercell's settings. These values leave out spin–orbit coupling, which hardly changes the ground state's gap. Unless it is said below, a deep level stays put while those edges move, so its depth changes by that edge's shift.", "It isn't known whether the defect can turn negative.", "At a charge of +1, it has 9 O at 2.79 to 2.98 Å and 4 P at 3.18 to 3.32 Å, where Fr had 10 O at 3.11 to 3.44 Å and 3 P at 3.40 Å (of which 4 O are now 3.80 to 4.04 Å away), and lies 1.0 Å off the site. At a charge of 0 the defect has the localised electron. 41% of its orbital is on one Ba, with 31% in all on three Fr nearby. The Ba's 9 bonds to O, of 2.79 to 2.98 Å, change by between −0.06 and +0.01 Å. Farther out, three Fr at 4.17 to 4.22 Å move most, by 0.23 to 0.29 Å.", "At a charge of −1 it or the atoms near it can rearrange, but the best such structure that was found misses being stable by 0.40 eV where it comes nearest: it has 7 O at 2.41 to 3.22 Å and 2 P at 3.19 to 3.35 Å, where Fr had 10 O at 3.11 to 3.44 Å and 3 P at 3.40 Å (of which 1 P is now 3.60 Å away and 4 O are now 3.72 to 4.26 Å away), and lies 1.0 Å off the site, and one O atom has moved 1.2 Å away from the defect's site.", "The following capture's numbers are only for information, and aren't settled, since the energy of one of its two charges isn't. At a charge of 0 the defect can capture a hole from the valence-band top, which frees 5.36 eV. The atoms then move, by 7.4 amu^½ Å in mass-weighted distance, and give 0.73 eV to phonons, so the emission peaks at 4.63 eV. Of that relaxation, 0.44 eV is the correction for the cell's size, mostly for the ions' polarisation beyond it. The motion and its forces are only those within the cell. By the forces that set off that motion, the phonons' mean energy is 42 meV, and so the Huang–Rhys factor is 17. That makes the band 0.41 eV wide at half its height in the cold, and 0.50 eV at 300 K. The two states' parabolas cross 7.3 eV up, which is the classical barrier to capture without light. Any error in HSE06's gap passes into these energies.", "At a charge of −1 the extra electrons spread widely from each of the search's usual starting structures that settled in PBEsol, whose conduction band lies too low. So four distorted starting structures were relaxed again at a k-point where that band lies 0.74 eV higher. The lowest structure that kept those electrons localised was relaxed in r²SCAN at the usual k-point, and kept them there too.", "At a charge of 0 the electron is loosely trapped. In our tests such ones came out up to 1.1 eV deeper than in HSE06, so that charge's energy and levels aren't settled.", "These numbers aren't settled, and are only for information. With the Fermi level at the valence-band top, the formation energy came out at 2.24 eV at a charge of 0. A localised carrier's energy is from an orbital of the distorted cell without it, and moves with its band edge from r²SCAN to HSE06. Counted from the valence-band top, the runs put the level (+1/0) at 5.36 eV.", "O₂ is taken as no richer than at 1000 K and 1 bar, and all else is at 0 K. With the Fermi level less than 3.12 eV above the valence-band top its energy is below zero, so it would form until it had pushed the Fermi level back.", "Only the nearest neighbours are listed, so longer bonds may be left out. HSE06 often makes so wide a gap too narrow, by a few tenths of an eV or, in the widest, by over 2 eV, so levels may lie further from one edge or both than is given, and one just inside the true gap may be missed. The edges' error also passes into the formation energies of charged states, and of those with a shallow or localised carrier."]}, "run_times": {"this_property": ["Our DFT code, r²SCAN single point (14 atoms, 48 k-points): 12 s on 4 vCPUs (Intel Xeon).", "Our DFT code, HSE06 single point with band energies (14 atoms, 36 k-points, bands at 2 k-points): 2.6 min on 16 vCPUs (Intel Xeon).", "Our DFT code, r²SCAN single point with band energies (14 atoms, 100 k-points, bands at 4 k-points): 16 s on 4 vCPUs (Intel Xeon).", "Our DFT code, r²SCAN DFPT Γ-point phonons, permittivity and Born charges with their ground state (14 atoms, 48 k-points, 4×4×4 k-mesh for the field's response in a reduced basis): 3.2 min on 16 vCPUs (AMD EPYC).", "pydefect, finite-size charge corrections, 15 runs: 2 to 3 s each on 4 vCPUs, summing to 35 s.", "Its runs, timed or not, include those on the perfect crystal, and any on an element, but not those behind its hull of competing phases."]}}